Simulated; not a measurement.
{"formula": "Gd7Ti8O26", "space_group": "P1", "property": "effective masses", "method": {"name": "r²SCAN+U without spin–orbit coupling or phonons, as the bare bands' conductivity masses, averaged over each edge's carriers at 300 K", "program": "The DFT code and BoltzTraP2 26.3.1"}, "notes": ["A carrier's mass is the harmonic mean over directions.", "The distance to the next band is the least at one k-point, among the states within 0.1 eV of the edge.", "A density-of-states mass is that of one band with both spins which would hold as many carriers.", "Spin–orbit coupling on its heavy atoms can change the masses markedly.", "The moments are held in their order, which a real crystal may have lost at 300 K. Another order, even of nearly the same energy, can halve or double a heavy mass.", "Values are capped at 50 mₑ. A heavier mass is only rough, and the interpolation's noise can make it far too light.", "These masses can depend strongly on the U, and with the same U two codes differed by a quarter in one of our tests. Real carriers in such a crystal may hop as small polarons, which are left out.", "Coordinates of k are in the reciprocal axes of the conventional cell.", "The remaining notes are on the crystal's structure and ground state.", "In our tests on oxides, the gap in r²SCAN with a U missed measured ones by 0.5 eV on average, and was about as often too wide as too narrow.", "r²SCAN+U can choose the wrong magnetic order, or give one to a crystal that really has none."], "caution": "Some of these results are doubtful; see the notes after them.", "structure": {"cell": {"a": 7.191, "b": 7.257, "c": 10.25, "alpha": 89.46, "beta": 88.88, "gamma": 89.79}, "sites": [["Gd", "1a", 0, 0, 0], ["Gd", "1a", -0.01, 0.5085, 0.0003], ["Gd", "1a", 0.2204, 0.7599, 0.2679], ["Gd", "1a", 0.2523, 0.2314, 0.7361], ["Gd", "1a", 0.502, 0.5254, 0.5028], ["Gd", "1a", 0.5337, 0.0123, 0.4724], ["Gd", "1a", 0.762, 0.2563, 0.7324], ["Ti", "1a", 0.0127, 0.0138, 0.4963], ["Ti", "1a", 0.0336, 0.5167, 0.519], ["Ti", "1a", 0.2585, 0.7704, 0.756], ["Ti", "1a", 0.2606, 0.2604, 0.2432], ["Ti", "1a", 0.4993, 0.0238, 0.9956], ["Ti", "1a", 0.5064, 0.4722, 0.982], ["Ti", "1a", 0.7493, 0.7701, 0.7474], ["Ti", "1a", 0.751, 0.229, 0.2215], ["O", "1a", 0.0024, 0.2583, 0.8686], ["O", "1a", 0.0036, 0.7472, 0.8107], ["O", "1a", 0.0081, 0.2537, 0.1614], ["O", "1a", 0.0166, 0.7525, 0.1141], ["O", "1a", 0.0171, 0.7595, 0.4421], ["O", "1a", 0.0169, 0.2606, 0.5824], ["O", "1a", 0.1809, 0.4519, 0.3701], ["O", "1a", 0.2121, 0.0611, 0.3723], ["O", "1a", 0.2097, 0.9608, 0.6237], ["O", "1a", 0.2241, 0.5492, 0.629], ["O", "1a", 0.2888, 0.966, 0.8728], ["O", "1a", 0.3082, 0.0395, 0.1279], ["O", "1a", 0.3173, 0.4584, 0.1225], ["O", "1a", 0.3157, 0.5828, 0.8847], ["O", "1a", 0.4899, 0.7541, 0.3687], ["O", "1a", 0.4988, 0.2551, 0.8935], ["O", "1a", 0.5073, 0.2522, 0.6104], ["O", "1a", 0.5087, 0.7586, 0.6693], ["O", "1a", 0.5129, 0.2699, 0.3184], ["O", "1a", 0.7107, 0.9563, 0.8696], ["O", "1a", 0.7061, 0.0389, 0.118], ["O", "1a", 0.7012, 0.4356, 0.1082], ["O", "1a", 0.7041, 0.5587, 0.868], ["O", "1a", 0.7939, 0.542, 0.601], ["O", "1a", 0.8024, 0.9643, 0.6182], ["O", "1a", 0.8225, 0.1113, 0.3809]], "relaxed_in": "r²SCAN+U (U = 1.4 eV on Ti)", "starting_structure": "a calculated one from the Materials Project"}, "values": {"electron_mass_mₑ": 21, "electron_masses_by_direction_mₑ": {"at 8° from [10−1]": 15, "at 17° from [101]": 20, "at 8° from the normal to the ac plane": 37}, "electron_density_of_states_mass_mₑ": 10, "effective_density_of_conduction_states_at_300_K_per_cm3": 8.5e+20, "conduction_bottom_at": "near k = (0.28, 0, 0.16)", "distance_to_the_next_conduction_band_of_its_spin_eV": 0.04, "distance_to_the_conduction_bottom_of_the_other_spin_eV": 0.03, "hole_mass_mₑ": 27, "hole_masses_by_direction_mₑ": {"along b": 10, "at 8° from a": "over 50", "at 8° from the normal to the ab plane": "over 50"}, "hole_density_of_states_mass_mₑ": 8.6, "effective_density_of_valence_states_at_300_K_per_cm3": 6.4e+20, "valence_top_at": "zone-boundary point k = (0.5, 0, 0.5)", "distance_to_the_next_valence_band_of_its_spin_eV": 2.05, "distance_to_the_valence_top_of_the_other_spin_eV": 2.19}, "ground_state": {"method": "r²SCAN+U", "program": "dft", "energy_above_hull_meV_per_atom": 74, "magnetic_order": "ferrimagnetic", "kind_of_order_is_decided_in_this_method": false}, "notes_on_the_results": {"notes": ["The valence band comes within 0.02 eV of its top at a point near k = (0.28, 0, 0.16) too.", "Holes, whose edge lies at the zone-boundary point k = (0.5, 0, 0.5): 10.2 mₑ along b, 150 at 8° from a and 170 at 8° from the normal to the ab plane, with a harmonic mean of 27.2. Their band comes within 0.02 eV of that edge at a point near k = (0.28, 0, 0.16), where the gap counts as direct. Their density-of-states mass, that of one band with both spins which would hold as many carriers as all their valleys do, is 8.64 mₑ. At the edge's own wavevector, the next band of its spin lies 2.14 eV lower. Among the states within 0.1 eV of the edge, that vertical distance falls to about 2.05 eV. The other spin's edge lies about 2.19 eV lower.", "The remaining notes are on the crystal's structure and ground state.", "The magnetic order is undecided, since the lowest states are too close to rank with confidence."], "on_the_method": {"known_error": "We have no test on magnets or on bands as narrow as its electrons' and holes', whose masses depend strongly on the functional and the U, and whose real carriers often hop as small polarons."}}, "run_times": {"this_property": ["r²SCAN+U single point with band energies, 8 runs (41 atoms, 72 k-points, spin-polarised): from 2.7 min (bands at 1 k-point) to 7.8 min (bands at 160 k-points) on 16 vCPUs (AMD EPYC), summing to 42 min.", "BoltzTraP2, band interpolation and Boltzmann transport (41 atoms, 19 bands, 315 irreducible k-points): 6 s on 4 vCPUs (Intel Xeon).", "Together these used 11 vCPU-hours."]}}